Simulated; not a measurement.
{"formula": "BaBi2O4", "space_group": "C2/m", "property": "point defect", "of": {"defect": "Ni on Bi's site", "site": ["Bi", "4i", 0.4296, 0, 0.736]}, "method": {"name": "HSE06 supercell at one k-point, with the atoms held where r²SCAN+rVV10 left them after a search in PBEsol, and corrected for its size", "program": "VASP 6.6.1, with our DFT code for the band gap and the permittivities, and pydefect 0.10.1 for the correction", "known_error": "Twelve levels of V to Ni in five semiconductors, none an oxide or halide, lay 0.2 eV too near the valence band on average and up to 0.75."}, "notes": ["Charges from +1 to −3 were calculated, in a supercell of 56 atoms whose images lie 10.7 Å apart. There, at one mean-value k-point, away from Γ, VASP relaxed 25 defect structures with PBEsol, and then, with r²SCAN+rVV10, the best at each charge that the defect held. A relaxation stops, often at its first step in the second functional, once it is predicted to gain under 4 meV more in the first or 8 meV in the second, and that gain is counted. One that runs out of steps may have up to 50 meV left. The size correction (after Kumagai and Oba) uses a static permittivity of 9 to 38 by axis. Of two sites it is on the one that is lowest at a charge of −1, by 0.41 eV in PBEsol. Its other charges were started only there, and on another site its levels may differ.", "Where Ni has a partly filled d or f shell, its levels are less sure, since its structures and spins come from semilocal functionals, and a hybrid too can misplace such a shell.", "Only the nearest neighbours are listed, so longer bonds may be left out.", "In such a compound of Bi, HSE06's gap may be too wide as well as too narrow, and the levels' depths err with it.", "The remaining notes are on the crystal's structure and ground state.", "Without spin–orbit coupling, a wide gap in r²SCAN+rVV10 of an oxide of Bi is typically within about 10% of the measured edge of absorption.", "With spin–orbit coupling a gap in r²SCAN+rVV10 is usually too narrow, so it needn't be nearer the real one than the gap without."], "caution": "The crystal's structure or ground state is in some doubt; see the notes after the results.", "structure": {"cell": {"a": 19.614, "b": 4.425, "c": 6.076, "beta": 91.65}, "sites": [["Ba", "4i", 0.232, 0, 0.2672], ["Bi", "4i", 0.0993, 0, 0.8142], ["Bi", "4i", 0.4296, 0, 0.736], ["O", "4i", 0.0843, 0, 0.165], ["O", "4i", 0.2022, 0, 0.8403], ["O", "4i", 0.3367, 0, 0.5785], ["O", "4i", 0.4033, 0, 0.0739]], "relaxed_in": "r²SCAN+rVV10", "starting_structure": "a calculated one, made by putting other elements into a structure from the Materials Project or the Crystallography Open Database and relaxing it with the learned potential PET-OMat"}, "values": {"host_band_gap_eV": 3.72, "stable_charges": [1, 0, -1], "transition_levels": [{"charges": "+1/0", "above_valence_band_eV": 0.68, "below_conduction_band_eV": 3.04}, {"charges": "0/-1", "above_valence_band_eV": 1.56, "below_conduction_band_eV": 2.16}]}, "ground_state": {"method": "r²SCAN+rVV10", "program": "our DFT code", "energy_above_hull_meV_per_atom": 0, "magnetic_order": "none"}, "notes_on_the_results": {"notes": ["VASP then ran HSE06 on four of the defect's structures and on the perfect cell, with the atoms held. Those are the states that were stable in r²SCAN or might become so, with any other spin that lay lowest in PBEsol but that neither of the two could hold, and the hybrid hasn't tested any other charge. The valence-band top is the perfect cell's highest level, moved by r²SCAN's step from its k-point to the true top, and the gap of 3.7 eV is HSE06's by our DFT code. These values leave out spin–orbit coupling, which narrows the ground state's gap by 0.16 eV.", "As the Fermi level rises through the gap, the defect's charge goes from +1 to 0, then −1. (+1/0) lies 0.68 eV above the valence-band top and 3.04 eV below the conduction-band bottom. (0/−1) lies 1.56 eV above the valence-band top and 2.16 eV below the conduction-band bottom.", "Counting from the valence-band top, the study from r²SCAN+rVV10's energies, in the same gap, has (+1/0) at 0.94 eV; (0/−1) at 2.02 eV.", "At a charge of −1, with two unpaired electrons and 84% of the atoms' spin on one Ni, it has 4 O at 1.82 to 2.17 Å, where Bi had 4 O at 2.03 to 2.31 Å, and lies 0.6 Å off the site. At a charge of 0, with one unpaired electron and 72% of the atoms' spin on one Ni, it has 4 O at 1.77 to 1.94 Å, where Bi had 4 O at 2.03 to 2.31 Å, and lies 0.8 Å off the site. At a charge of +1, with two unpaired electrons and 89% of the atoms' spin on one Ni and one O, it has 4 O at 1.70 to 1.92 Å, where Bi had 4 O at 2.03 to 2.31 Å, and lies 0.8 Å off the site.", "The remaining notes are on the crystal's structure and ground state.", "The crystal's relaxation moved far from the starting structure."]}, "run_times": {"this_property": ["Our DFT code, r²SCAN single point (14 atoms, 36 k-points): 8 s on 4 vCPUs (AMD EPYC 9R45).", "Our DFT code, r²SCAN single point (14 atoms, 144 k-points): 12 s on 16 vCPUs (AMD EPYC).", "Our DFT code, r²SCAN single point with band energies, 4 runs (14 atoms): from 13 s (100 k-points, bands at 4 k-points) to 29 s (36 k-points, bands at 90 k-points) on 4 vCPUs (Intel Xeon), summing to 86 s.", "Our DFT code, HSE06 single point with band energies (14 atoms, 25 k-points, bands at 6 k-points): 93 s on 16 vCPUs (AMD EPYC).", "Our DFT code, r²SCAN DFPT Γ-point phonons, permittivity and Born charges with their ground state (14 atoms, 36 k-points, further k-points of its own for the field's response): 1.7 min on 4 vCPUs (Intel Xeon 6975P-C).", "pydefect, finite-size charge corrections, 26 runs: 2 to 3 s each on 4 vCPUs, summing to 70 s.", "Its runs, timed or not, include those on the perfect crystal, and the semilocal search for the defect's structures."]}}